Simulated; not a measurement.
{"formula": "Na2CaGdF8", "space_group": "I-4m2", "property": "band gap", "method": {"name": "HSE06, without phonons or spin–orbit coupling", "program": "dft", "known_error": "In our tests HSE06 and r²SCAN disagreed on which magnets are half-metals, as on Co₂MnSi and Co₂FeSi, and we have no test of one spin's gap against measurement."}, "notes": ["HSE06 exaggerates a metal's splitting of the spins, and can make a half-metal of one that really has no such gap, or no moments.", "The calculation keeps the crystal's symmetry, so it could miss a gap that needs orbitals or charges to order, or atoms to pair.", "The remaining notes are on the crystal's structure and ground state.", "Without a U, r²SCAN can turn an insulating oxide or halide with moments into a metal.", "r²SCAN can choose the wrong magnetic order in a metal."], "structure": {"cell": {"a": 5.426, "c": 10.857}, "sites": [["Na", "2a", 0, 0, 0], ["Na", "2c", 0, 0.5, 0.25], ["Ca", "2b", 0, 0, 0.5], ["Gd", "2d", 0, 0.5, 0.75], ["F", "16j", 0.2374, 0.2551, 0.6274]], "relaxed_in": "r²SCAN", "starting_structure": "a calculated one from the Alexandria database"}, "values": {"band_gap_eV": 0.0, "gap_of_one_spin_eV": 9.7}, "ground_state": {"method": "r²SCAN", "program": "dft", "energy_above_hull_meV_per_atom": 60, "band_gap_eV": 0.0, "magnetic_order": "ferromagnetic"}, "notes_on_the_results": {"notes": ["It is a half-metal in HSE06: the minority spin has a gap of 9.70 eV, with the Fermi level about 0.5 eV above the gap's lower edge.", "In r²SCAN it is a half-metal too.", "The remaining notes are on the crystal's structure and ground state.", "The ground state's Fermi level lies about 0.3 eV below a gap of about 5.2 eV, with 1 hole between them for every 12 atoms."]}, "run_times": {"this_property": ["HSE06 single point with band energies, 2 runs (12 atoms, 5×5×5 k-mesh, bands at 5 k-points, spin-polarised): 85 to 91 s each on 16 vCPUs (Intel Xeon).", "PBEsol+U single point, 2 runs (12 atoms, 16 k-points, spin-polarised): 5 to 7 s each on 4 vCPUs (Intel Xeon).", "PBEsol+U search for the lowest filling of the orbitals (12 atoms, 16 k-points, spin-polarised, light settings): 6 s on 4 vCPUs (Intel Xeon).", "Together these used 48 vCPU-minutes."]}}